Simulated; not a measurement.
{"pair": "Rb–Pt", "atomic_numbers": [37, 78], "series": ["Short-range repulsion between Rb and another atom", "Short-range repulsion between Pt and another atom"], "about": "The energy of two neutral atoms as they're pushed together, over that of the separate atoms in the same method. It sets how an ion scatters and slows in plasma etching, sputtering and implantation. Each value is that of the lowest electronic state found with the nuclei at rest. A real collision can be too fast to stay in that state, and can eject electrons, and in a solid the neighbours change the last few eV.", "method": "All-electron calculations in PySCF, spin-unrestricted, with scalar relativity (spin-free X2C), Gaussian nuclei, density fitting and no spin–orbit coupling. The basis is Dyall's uncontracted all-electron triple-zeta one, to which we added even-tempered diffuse functions, and d and f functions in its gaps. It has no counterpoise correction. Of the functionals, r²SCAN is the main one, and only ωB97M-V has a term for dispersion.", "search": "At each distance r²SCAN searched the spins and the numbers of filled σ, π, δ and φ orbitals, in the like double-zeta basis, with real orbitals and the symmetry C2v. It moved one electron at a time, tried the neighbouring distances' configurations and orbitals, and tried opposite spins on the two atoms. The other methods ranked up to twelve of its configurations within 2 eV of its lowest, in that basis. Its own lowest few and each of theirs were then run in the triple-zeta basis, where each method gives its lowest. They all start from r²SCAN's orbitals, so they can miss a state that it puts higher or lacks, as where Hartree–Fock would part the two spins further, or slide into another of the same symmetry. No solution's stability was tested, so one may be a saddle point, and too high. For each free atom, up to eight within 2 eV were run in every method. A d-block atom was also run from every high-spin filling of its s and d orbitals, and of their hybrids. Under about 100 eV, Hartree–Fock then made a like search of its own for the pair, and gives the lower of its two results. MP2 and CCSD(T) weren't run on that search's states.", "correlated_methods": "CCSD(T) is unrestricted MP2 in the triple-zeta basis, plus the difference between CCSD(T) and MP2 in the double-zeta one, without its highest empty orbitals. For the pair it's the lowest over the configurations that are lowest in r²SCAN, ωB97M-V or MP2. A run with an amplitude over 0.6 has broken down, and isn't counted, for the pair or for an atom. CCSD(T) also needs the same Hartree–Fock determinant in both bases. So under 100 eV it isn't given where a jump in the difference between their MP2 correlation energies suggests otherwise, as at about 0.2% of points. MP2 and CCSD(T) correlate the outer 19 of the 115 electrons, and are given only at distances where a gap still lies between those and the rest. In MP2 tests of four heavy pairs that freeze shallow shells, that raised the repulsion by up to 4% at 20 to 110 eV, and by up to 16% at a few eV.", "formulas": "ZBL, Kr–C and Molière aren't calculations of this pair. They're the general screened Coulomb formulas that simulators of sputtering and implantation use, with the last two on Firsov's screening length, as in SDTrimSP's manual (Mutzke et al., report IPP 2019-02).", "numerical_checks": "A sample of 89 pairs was searched again, about twice as widely. Atoms with open d shells are the hardest to search, and there is one such atom in 39 of those pairs, and two in 14. Of the sample's 1845 distances, the second search was over 0.05 eV lower at 5 (at worst by 0.08 eV, for Mg–La at 2.2 Å, or 4% of its energy of 2.11 eV), and the first at 4 (at worst by 0.12 eV, for Br–Zr at 2 Å, or 7.1% of its energy of -1.67 eV). At 24 test geometries of 12 pairs, a much finer grid, exact integrals on the same density, and dropping fewer nearly dependent functions each moved r²SCAN's repulsion by at most 0.004 eV, and at most 0.7%.", "lab_check": "This sort of pair hasn't been checked against measurements, which we have only for pairs of noble gases. Pairs of noble gases missed our check against 26 curves of 14 pairs, which were fitted to the scattering of fast beams between 1954 and 1974, and mostly come from one review (Leonas, Sov. Phys. Usp. 15, 266 (1973)). At the middles of those curves, from 0.4 to 78 eV, r²SCAN's closest approach is off by a mean 5.4% (the mark was 5%, the signed mean is +3.7% and the worst 13%), CCSD(T)'s by 5.4% and the ZBL formula's by 9.7%. In its changes between pairs, of a mean 0.61 Å, r²SCAN is off by 21% (the mark was a third), with the right sign in 219 of the 222 over 0.1 Å.", "doubts": ["All the methods lack spin–orbit coupling, which is strong in Pt. In rough tests of six pairs with W, Pt, Pb or Bi (smeared r²SCAN without spin, in the double-zeta basis), it raised the repulsion by 8 to 48% at 2 to 5 eV, and moved it by up to 5% near 35 eV, and by at most 0.6% over 200 eV. So the last few eV are probably too low, and the free atom's spin needn't be the real one's."], "free_atoms_in_r²SCAN": {"Rb": {"spin": 1, "highest_filled_level_eV": -2.49}, "Pt": {"spin": 2, "highest_filled_level_eV": -5.54}}, "energies_eV": [{"distance_Å": 0.35, "r²SCAN": 9806.0, "LDA": 9783.5, "PBE0": 9800.5, "ωB97M-V": 9806.0, "Hartree–Fock": 9816.5, "ZBL": 10686.9, "Kr–C": 9598.7, "Molière": 10973.8}, {"distance_Å": 0.4, "r²SCAN": 6757.2, "LDA": 6738.3, "PBE0": 6753.1, "ωB97M-V": 6757.4, "Hartree–Fock": 6767.7, "ZBL": 7349.0, "Kr–C": 6536.9, "Molière": 7818.0}, {"distance_Å": 0.45, "r²SCAN": 4758.0, "LDA": 4741.7, "PBE0": 4754.7, "ωB97M-V": 4758.1, "Hartree–Fock": 4768.0, "ZBL": 5197.2, "Kr–C": 4572.9, "Molière": 5686.7}, {"distance_Å": 0.5, "r²SCAN": 3376.6, "LDA": 3363.4, "PBE0": 3373.8, "ωB97M-V": 3376.6, "Hartree–Fock": 3382.8, "MP2": 3377.1, "CCSD(T)": 3378.4, "ZBL": 3759.6, "Kr–C": 3270.9, "Molière": 4200.2}, {"distance_Å": 0.6, "r²SCAN": 1797.2, "LDA": 1788.1, "PBE0": 1795.7, "ωB97M-V": 1797.3, "Hartree–Fock": 1801.3, "MP2": 1796.2, "CCSD(T)": 1797.3, "ZBL": 2073.7, "Kr–C": 1764.1, "Molière": 2367.0}, {"distance_Å": 0.7, "r²SCAN": 1037.4, "LDA": 1030.3, "PBE0": 1036.7, "ωB97M-V": 1037.9, "Hartree–Fock": 1042.4, "MP2": 1037.3, "CCSD(T)": 1038.5, "ZBL": 1205.8, "Kr–C": 1003.4, "Molière": 1375.0}, {"distance_Å": 0.8, "r²SCAN": 625.3, "LDA": 619.5, "PBE0": 625.0, "ωB97M-V": 626.0, "Hartree–Fock": 630.9, "MP2": 625.9, "CCSD(T)": 627.1, "ZBL": 729.2, "Kr–C": 592.9, "Molière": 816.0}, {"distance_Å": 0.9, "r²SCAN": 381.7, "LDA": 377.0, "PBE0": 381.5, "ωB97M-V": 382.4, "Hartree–Fock": 386.9, "MP2": 382.1, "CCSD(T)": 383.3, "ZBL": 455.0, "Kr–C": 360.0, "Molière": 492.0}, {"distance_Å": 1.0, "r²SCAN": 234.9, "LDA": 231.2, "PBE0": 234.9, "ωB97M-V": 235.7, "Hartree–Fock": 239.5, "MP2": 234.9, "CCSD(T)": 236.1, "ZBL": 291.5, "Kr–C": 223.1, "Molière": 300.4}, {"distance_Å": 1.1, "r²SCAN": 146.3, "LDA": 143.3, "PBE0": 146.4, "ωB97M-V": 147.0, "Hartree–Fock": 150.4, "MP2": 146.0, "CCSD(T)": 147.2, "ZBL": 191.1, "Kr–C": 140.3, "Molière": 185.3}, {"distance_Å": 1.2, "r²SCAN": 91.88, "LDA": 89.38, "PBE0": 92.02, "ωB97M-V": 92.59, "Hartree–Fock": 95.81, "MP2": 91.47, "CCSD(T)": 92.59, "ZBL": 127.9, "Kr–C": 89.3, "Molière": 115.2}, {"distance_Å": 1.3, "r²SCAN": 57.77, "LDA": 55.6, "PBE0": 57.94, "ωB97M-V": 58.47, "Hartree–Fock": 61.54, "MP2": 57.28, "CCSD(T)": 58.38, "ZBL": 87.17, "Kr–C": 57.34, "Molière": 72.16}, {"distance_Å": 1.4, "r²SCAN": 35.98, "LDA": 34.07, "PBE0": 36.18, "ωB97M-V": 36.66, "Hartree–Fock": 39.63, "MP2": 35.46, "CCSD(T)": 36.52, "ZBL": 60.45, "Kr–C": 37.08, "Molière": 45.46}, {"distance_Å": 1.5, "r²SCAN": 21.92, "LDA": 20.22, "PBE0": 22.16, "ωB97M-V": 22.6, "Hartree–Fock": 25.46, "MP2": 21.41, "CCSD(T)": 22.42, "ZBL": 42.57, "Kr–C": 24.12, "Molière": 28.78}, {"distance_Å": 1.6, "r²SCAN": 12.86, "LDA": 11.34, "PBE0": 13.13, "ωB97M-V": 13.53, "Hartree–Fock": 16.29, "MP2": 12.39, "CCSD(T)": 13.32, "ZBL": 30.4, "Kr–C": 15.77, "Molière": 18.31}, {"distance_Å": 1.8, "r²SCAN": 3.398, "LDA": 2.132, "PBE0": 3.715, "ωB97M-V": 4.013, "Hartree–Fock": 6.633, "MP2": 3.026, "CCSD(T)": 3.803, "ZBL": 16.07, "Kr–C": 6.825, "Molière": 7.489}, {"distance_Å": 2.0, "r²SCAN": -0.285, "LDA": -1.376, "PBE0": 0.054, "ωB97M-V": 0.267, "Hartree–Fock": 2.78, "MP2": -0.559, "CCSD(T)": 0.072, "ZBL": 8.83, "Kr–C": 2.991, "Molière": 3.102}, {"distance_Å": 2.2, "r²SCAN": -1.616, "LDA": -2.572, "PBE0": -1.279, "ωB97M-V": -1.141, "Hartree–Fock": 1.274, "MP2": -1.827, "CCSD(T)": -1.309, "ZBL": 4.997, "Kr–C": 1.325, "Molière": 1.298}], "closest_approach": {"about": "The turning point of a head-on collision with that energy in the centre-of-mass frame, by interpolating each method's energies.", "values": [{"energy_eV": 1, "distance_Å": {"r²SCAN": 1.906, "LDA": 1.846, "PBE0": 1.926, "ωB97M-V": 1.942, "MP2": 1.888, "CCSD(T)": 1.929, "ZBL": 2.805, "Kr–C": 2.27, "Molière": 2.26}, "formulas'_errors_in_%_of_r²SCAN's_distance": {"ZBL": 47.2, "Kr–C": 19.1, "Molière": 18.6}, "of_the_methods_but_Hartree–Fock": {"spread_in_%_of_r²SCAN's_distance": 5.0, "against_ZBL": "all stop the atoms closer together"}}, {"energy_eV": 3, "distance_Å": {"r²SCAN": 1.815, "LDA": 1.77, "PBE0": 1.827, "ωB97M-V": 1.838, "Hartree–Fock": 1.982, "MP2": 1.801, "CCSD(T)": 1.83, "ZBL": 2.386, "Kr–C": 1.999, "Molière": 2.008}, "formulas'_errors_in_%_of_r²SCAN's_distance": {"ZBL": 31.5, "Kr–C": 10.2, "Molière": 10.6}, "of_the_methods_but_Hartree–Fock": {"spread_in_%_of_r²SCAN's_distance": 3.8, "against_ZBL": "all stop the atoms closer together"}}, {"energy_eV": 10, "distance_Å": {"r²SCAN": 1.643, "LDA": 1.62, "PBE0": 1.648, "ωB97M-V": 1.655, "Hartree–Fock": 1.708, "MP2": 1.636, "CCSD(T)": 1.651, "ZBL": 1.958, "Kr–C": 1.708, "Molière": 1.735}, "formulas'_errors_in_%_of_r²SCAN's_distance": {"ZBL": 19.1, "Kr–C": 3.9, "Molière": 5.6}, "of_the_methods_but_Hartree–Fock": {"spread_in_%_of_r²SCAN's_distance": 2.1, "against_ZBL": "all stop the atoms closer together"}}, {"energy_eV": 30, "distance_Å": {"r²SCAN": 1.437, "LDA": 1.425, "PBE0": 1.439, "ωB97M-V": 1.442, "Hartree–Fock": 1.463, "MP2": 1.434, "CCSD(T)": 1.441, "ZBL": 1.604, "Kr–C": 1.449, "Molière": 1.491}, "formulas'_errors_in_%_of_r²SCAN's_distance": {"ZBL": 11.6, "Kr–C": 0.8, "Molière": 3.7}, "of_the_methods_but_Hartree–Fock": {"spread_in_%_of_r²SCAN's_distance": 1.2, "against_ZBL": "all stop the atoms closer together"}}, {"energy_eV": 100, "distance_Å": {"r²SCAN": 1.182, "LDA": 1.176, "PBE0": 1.182, "ωB97M-V": 1.183, "Hartree–Fock": 1.19, "MP2": 1.181, "CCSD(T)": 1.183, "ZBL": 1.264, "Kr–C": 1.175, "Molière": 1.23}, "formulas'_errors_in_%_of_r²SCAN's_distance": {"ZBL": 6.9, "Kr–C": -0.6, "Molière": 4.1}, "of_the_methods_but_Hartree–Fock": {"spread_in_%_of_r²SCAN's_distance": 0.6, "against_ZBL": "all stop the atoms closer together"}}, {"energy_eV": 300, "distance_Å": {"r²SCAN": 0.949, "LDA": 0.947, "PBE0": 0.949, "ωB97M-V": 0.95, "Hartree–Fock": 0.953, "MP2": 0.95, "CCSD(T)": 0.95, "ZBL": 0.993, "Kr–C": 0.938, "Molière": 1.0}, "formulas'_errors_in_%_of_r²SCAN's_distance": {"ZBL": 4.6, "Kr–C": -1.2, "Molière": 5.4}, "of_the_methods_but_Hartree–Fock": {"spread_in_%_of_r²SCAN's_distance": 0.4, "against_ZBL": "all stop the atoms closer together"}}, {"energy_eV": 1000, "distance_Å": {"r²SCAN": 0.707, "LDA": 0.706, "PBE0": 0.707, "ωB97M-V": 0.707, "Hartree–Fock": 0.708, "MP2": 0.707, "CCSD(T)": 0.707, "ZBL": 0.736, "Kr–C": 0.701, "Molière": 0.761}, "formulas'_errors_in_%_of_r²SCAN's_distance": {"ZBL": 4.2, "Kr–C": -0.9, "Molière": 7.6}, "of_the_methods_but_Hartree–Fock": {"spread_in_%_of_r²SCAN's_distance": 0.2, "against_ZBL": "all stop the atoms closer together"}}, {"energy_eV": 3000, "distance_Å": {"r²SCAN": 0.518, "LDA": 0.517, "PBE0": 0.518, "ωB97M-V": 0.518, "Hartree–Fock": 0.518, "MP2": 0.518, "CCSD(T)": 0.518, "ZBL": 0.537, "Kr–C": 0.513, "Molière": 0.558}, "formulas'_errors_in_%_of_r²SCAN's_distance": {"ZBL": 3.6, "Kr–C": -0.9, "Molière": 7.7}, "of_the_methods_but_Hartree–Fock": {"spread_in_%_of_r²SCAN's_distance": 0.1, "against_ZBL": "all stop the atoms closer together"}}]}, "momentum_transfer_cross_section": {"about": "The classical scattering integral of 1 − cos θ over the impact area, at that energy in the centre-of-mass frame, by our own quadrature. A calculated curve counts only where it's positive, so the pair's attraction is left out. The nuclear stopping is the energy that the moving atom loses to one at rest, integrated over the impact area, and so is that area times half its loss in a head-on collision. It's for the elements' mean masses, and leaves out electronic stopping.", "values": [{"energy_eV": 100, "area_Å²": {"r²SCAN": 4.99, "LDA": 4.94, "PBE0": 4.99, "ωB97M-V": 5.0, "MP2": 4.98, "CCSD(T)": 5.0, "ZBL": 5.77, "Kr–C": 4.92, "Molière": 5.32}, "formulas'_errors_in_%_of_r²SCAN's_area": {"ZBL": 15.7, "Kr–C": -1.5, "Molière": 6.7}, "nuclear_stopping": {"Rb on Pt": {"energy_in_the_laboratory_eV": 144, "eV_Å²": {"r²SCAN": 304.0, "ZBL": 352.0}}, "Pt on Rb": {"energy_in_the_laboratory_eV": 328, "eV_Å²": {"r²SCAN": 694.0, "ZBL": 803.0}}}}, {"energy_eV": 300, "area_Å²": {"r²SCAN": 3.3, "LDA": 3.28, "PBE0": 3.3, "ωB97M-V": 3.3, "MP2": 3.3, "CCSD(T)": 3.3, "ZBL": 3.63, "Kr–C": 3.22, "Molière": 3.61}, "formulas'_errors_in_%_of_r²SCAN's_area": {"ZBL": 10.2, "Kr–C": -2.5, "Molière": 9.4}, "nuclear_stopping": {"Rb on Pt": {"energy_in_the_laboratory_eV": 431, "eV_Å²": {"r²SCAN": 603.0, "ZBL": 664.0}}, "Pt on Rb": {"energy_in_the_laboratory_eV": 985, "eV_Å²": {"r²SCAN": 1380.0, "ZBL": 1520.0}}}}, {"energy_eV": 1000, "area_Å²": {"r²SCAN": 1.91, "LDA": 1.9, "PBE0": 1.91, "ωB97M-V": 1.91, "MP2": 1.91, "CCSD(T)": 1.91, "ZBL": 2.06, "Kr–C": 1.86, "Molière": 2.17}, "formulas'_errors_in_%_of_r²SCAN's_area": {"ZBL": 7.7, "Kr–C": -2.7, "Molière": 13.5}, "nuclear_stopping": {"Rb on Pt": {"energy_in_the_laboratory_eV": 1438, "eV_Å²": {"r²SCAN": 1160.0, "ZBL": 1250.0}}, "Pt on Rb": {"energy_in_the_laboratory_eV": 3283, "eV_Å²": {"r²SCAN": 2660.0, "ZBL": 2860.0}}}}, {"energy_eV": 3000, "area_Å²": {"r²SCAN": 1.05, "LDA": 1.05, "PBE0": 1.05, "ωB97M-V": 1.05, "MP2": 1.05, "CCSD(T)": 1.05, "ZBL": 1.14, "Kr–C": 1.04, "Molière": 1.23}, "formulas'_errors_in_%_of_r²SCAN's_area": {"ZBL": 8.0, "Kr–C": -1.5, "Molière": 17.0}, "nuclear_stopping": {"Rb on Pt": {"energy_in_the_laboratory_eV": 4314, "eV_Å²": {"r²SCAN": 1920.0, "ZBL": 2080.0}}, "Pt on Rb": {"energy_in_the_laboratory_eV": 9848, "eV_Å²": {"r²SCAN": 4380.0, "ZBL": 4740.0}}}}]}, "electronic_states": {"about": "In r²SCAN. The screening is the energy as a share of the bare nuclei's repulsion. The spin is the excess of electrons with one spin over those with the other, or 2S. Where S² is well over S(S + 1), the determinant mixes several spin states, and its spin needn't be the true ground state's. Other methods' spins are given where their lowest configuration's differs. A dipole is positive if the second atom's end is. The next configuration's energy is over the lowest's, and is given only where one that was run lies within 1 eV. It has to differ in its numbers of σ, π, δ or φ electrons, or of doubly filled orbitals.", "values": [{"distance_Å": 0.35, "screening": 0.0826, "electrons": "40 σ, 47 π, 22 δ, 6 φ", "spin": 5, "S²": 8.78, "highest_filled_level_eV": -3.34, "dipole_D": -2.42, "next_configuration_eV": 0.47, "starts_tried": 21}, {"distance_Å": 0.4, "screening": 0.065, "electrons": "41 σ, 48 π, 22 δ, 4 φ", "spin": 3, "S²": 3.77, "highest_filled_level_eV": -3.7, "dipole_D": -2.81, "next_configuration_eV": 0.48, "starts_tried": 22}, {"distance_Å": 0.45, "screening": 0.0515, "electrons": "42 σ, 48 π, 21 δ, 4 φ", "spin": 1, "S²": 0.76, "highest_filled_level_eV": -2.46, "dipole_D": -1.59, "next_configuration_eV": 0.94, "starts_tried": 17}, {"distance_Å": 0.5, "screening": 0.0406, "electrons": "42 σ, 49 π, 20 δ, 4 φ", "spin": 1, "S²": 0.76, "highest_filled_level_eV": -2.07, "dipole_D": 0.05, "next_configuration_eV": 0.31, "starts_tried": 20}, {"distance_Å": 0.6, "screening": 0.0259, "electrons": "43 σ, 48 π, 20 δ, 4 φ", "spin": 1, "S²": 0.76, "highest_filled_level_eV": -2.64, "dipole_D": -0.67, "next_configuration_eV": 0.71, "starts_tried": 11}, {"distance_Å": 0.7, "screening": 0.0175, "electrons": "43 σ, 48 π, 20 δ, 4 φ", "spin": 1, "S²": 0.75, "highest_filled_level_eV": -2.36, "dipole_D": -2.67, "next_configuration_eV": 0.95, "starts_tried": 8}, {"distance_Å": 0.8, "screening": 0.012, "electrons": "43 σ, 48 π, 20 δ, 4 φ", "spin": 1, "S²": 0.75, "highest_filled_level_eV": -2.37, "dipole_D": -2.84, "starts_tried": 8}, {"distance_Å": 0.9, "screening": 0.00827, "electrons": "43 σ, 48 π, 20 δ, 4 φ", "spin": 1, "S²": 0.75, "highest_filled_level_eV": -2.62, "dipole_D": -2.32, "starts_tried": 6}, {"distance_Å": 1.0, "screening": 0.00565, "electrons": "43 σ, 48 π, 20 δ, 4 φ", "spin": 1, "S²": 0.75, "highest_filled_level_eV": -2.83, "dipole_D": -2.42, "starts_tried": 6}, {"distance_Å": 1.1, "screening": 0.00387, "electrons": "43 σ, 48 π, 20 δ, 4 φ", "spin": 1, "S²": 0.75, "highest_filled_level_eV": -3.0, "dipole_D": -2.61, "starts_tried": 6}, {"distance_Å": 1.2, "screening": 0.00265, "electrons": "43 σ, 48 π, 20 δ, 4 φ", "spin": 1, "S²": 0.75, "highest_filled_level_eV": -3.12, "dipole_D": -2.86, "starts_tried": 6}, {"distance_Å": 1.3, "screening": 0.00181, "electrons": "43 σ, 48 π, 20 δ, 4 φ", "spin": 1, "S²": 0.75, "highest_filled_level_eV": -3.2, "dipole_D": -3.19, "starts_tried": 6}, {"distance_Å": 1.4, "screening": 0.00121, "electrons": "43 σ, 48 π, 20 δ, 4 φ", "spin": 1, "S²": 0.76, "highest_filled_level_eV": -3.26, "dipole_D": -3.6, "starts_tried": 6}, {"distance_Å": 1.5, "screening": 0.000791, "electrons": "43 σ, 48 π, 20 δ, 4 φ", "spin": 1, "S²": 0.76, "highest_filled_level_eV": -3.33, "dipole_D": -4.03, "starts_tried": 6}, {"distance_Å": 1.6, "screening": 0.000495, "electrons": "43 σ, 48 π, 20 δ, 4 φ", "spin": 1, "S²": 0.76, "highest_filled_level_eV": -3.42, "dipole_D": -4.46, "starts_tried": 6}, {"distance_Å": 1.8, "screening": 0.000147, "electrons": "43 σ, 48 π, 20 δ, 4 φ", "spin": 1, "S²": 0.76, "highest_filled_level_eV": -3.67, "dipole_D": -5.25, "starts_tried": 8}, {"distance_Å": 2.0, "screening": -1.37e-05, "electrons": "43 σ, 48 π, 20 δ, 4 φ", "spin": 1, "S²": 0.76, "highest_filled_level_eV": -3.97, "dipole_D": -5.96, "starts_tried": 12}, {"distance_Å": 2.2, "screening": -8.56e-05, "electrons": "43 σ, 48 π, 20 δ, 4 φ", "spin": 1, "S²": 0.75, "highest_filled_level_eV": -4.18, "dipole_D": -6.64, "starts_tried": 14}]}, "convergence_with_the_basis": [{"distance_Å": 0.5, "r²SCAN_eV": {"double_zeta": 3402.7, "triple_zeta": 3376.6, "quadruple_zeta": 3372.9}, "triple_over_quadruple_in_%": 0.1}, {"distance_Å": 1.0, "r²SCAN_eV": {"double_zeta": 236.6, "triple_zeta": 234.9, "quadruple_zeta": 233.6}, "triple_over_quadruple_in_%": 0.5}, {"distance_Å": 1.4, "r²SCAN_eV": {"double_zeta": 36.64, "triple_zeta": 35.98, "quadruple_zeta": 35.75}, "triple_over_quadruple_in_%": 0.6}, {"distance_Å": 1.8, "r²SCAN_eV": {"double_zeta": 3.448, "triple_zeta": 3.398, "quadruple_zeta": 3.338}, "triple_over_quadruple_in_%": 1.8}], "against_VASP": {"about": "How close VASP's PAW files can come. These are other runs than those above: r²SCAN without spin and with Fermi smearing of 0.3 eV, for the pair and its atoms, so that both codes treat spin and occupations alike. The values are free energies. VASP had its PBE-made files, a cubic box of 11 Å and the stated cutoff. Its error is against PySCF with all electrons, and includes those of its frozen cores, its overlapping spheres, its cutoff and its box, and that of PySCF's basis. The box's reached 3.5% in tests with Cs, at 3 eV. VASP's error is given as a percentage only where the all-electron repulsion is over 3 eV. A null is a run that didn't converge or finish, as VASP's may not where its spheres overlap far.", "values": [{"distance_Å": 1.1, "all_electrons_eV": 146.6, "VASP_eV": {"Rb_pv and Pt at 400 eV": 92.01, "Rb_sv and Pt_pv at 400 eV": 156.2, "Rb_sv_GW and Pt_sv_GW at 900 eV": 153.5}, "error_in_%": {"Rb_pv and Pt at 400 eV": -37.2, "Rb_sv and Pt_pv at 400 eV": 6.5, "Rb_sv_GW and Pt_sv_GW at 900 eV": 4.7}}, {"distance_Å": 1.2, "all_electrons_eV": 92.26, "VASP_eV": {"Rb_pv and Pt at 400 eV": 62.43, "Rb_sv and Pt_pv at 400 eV": 106.1, "Rb_sv_GW and Pt_sv_GW at 900 eV": 100.4}, "error_in_%": {"Rb_pv and Pt at 400 eV": -32.3, "Rb_sv and Pt_pv at 400 eV": 14.9, "Rb_sv_GW and Pt_sv_GW at 900 eV": 8.8}}, {"distance_Å": 1.3, "all_electrons_eV": 58.18, "VASP_eV": {"Rb_pv and Pt at 400 eV": 42.38, "Rb_sv and Pt_pv at 400 eV": 69.68, "Rb_sv_GW and Pt_sv_GW at 900 eV": 63.24}, "error_in_%": {"Rb_pv and Pt at 400 eV": -27.2, "Rb_sv and Pt_pv at 400 eV": 19.8, "Rb_sv_GW and Pt_sv_GW at 900 eV": 8.7}}, {"distance_Å": 1.4, "all_electrons_eV": 36.41, "VASP_eV": {"Rb_pv and Pt at 400 eV": 28.71, "Rb_sv and Pt_pv at 400 eV": 44.23, "Rb_sv_GW and Pt_sv_GW at 900 eV": 38.7}, "error_in_%": {"Rb_pv and Pt at 400 eV": -21.1, "Rb_sv and Pt_pv at 400 eV": 21.5, "Rb_sv_GW and Pt_sv_GW at 900 eV": 6.3}}, {"distance_Å": 1.5, "all_electrons_eV": 22.37, "VASP_eV": {"Rb_pv and Pt at 400 eV": 19.25, "Rb_sv and Pt_pv at 400 eV": 27.14, "Rb_sv_GW and Pt_sv_GW at 900 eV": 23.13}, "error_in_%": {"Rb_pv and Pt at 400 eV": -13.9, "Rb_sv and Pt_pv at 400 eV": 21.3, "Rb_sv_GW and Pt_sv_GW at 900 eV": 3.4}}, {"distance_Å": 1.6, "all_electrons_eV": 13.32, "VASP_eV": {"Rb_pv and Pt at 400 eV": 12.65, "Rb_sv and Pt_pv at 400 eV": 16.06, "Rb_sv_GW and Pt_sv_GW at 900 eV": 13.49}, "error_in_%": {"Rb_pv and Pt at 400 eV": -5.0, "Rb_sv and Pt_pv at 400 eV": 20.6, "Rb_sv_GW and Pt_sv_GW at 900 eV": 1.3}}, {"distance_Å": 1.8, "all_electrons_eV": 3.853, "VASP_eV": {"Rb_pv and Pt at 400 eV": 4.843, "Rb_sv and Pt_pv at 400 eV": 4.771, "Rb_sv_GW and Pt_sv_GW at 900 eV": 3.873}, "error_in_%": {"Rb_pv and Pt at 400 eV": 25.7, "Rb_sv and Pt_pv at 400 eV": 23.8, "Rb_sv_GW and Pt_sv_GW at 900 eV": 0.5}}, {"distance_Å": 2.0, "all_electrons_eV": 0.131, "VASP_eV": {"Rb_pv and Pt at 400 eV": 1.093, "Rb_sv and Pt_pv at 400 eV": 0.505, "Rb_sv_GW and Pt_sv_GW at 900 eV": 0.186}}, {"distance_Å": 2.2, "all_electrons_eV": -1.31, "VASP_eV": {"Rb_pv and Pt at 400 eV": -0.691, "Rb_sv and Pt_pv at 400 eV": -1.128, "Rb_sv_GW and Pt_sv_GW at 900 eV": -1.247}}, {"distance_Å": 2.4, "all_electrons_eV": -1.977, "VASP_eV": {"Rb_pv and Pt at 400 eV": -1.625, "Rb_sv and Pt_pv at 400 eV": -1.875, "Rb_sv_GW and Pt_sv_GW at 900 eV": -1.918}}]}, "run_times": ["a free atom's levels in PySCF, in r²SCAN and then Hartree–Fock, to choose its frozen core, 2 runs (1 atoms): 5 to 10 s each on 16 vCPUs (AMD EPYC).", "all-electron runs of a free atom in PySCF: a search of its configurations in r²SCAN, and then LDA, PBE0, ωB97M-V, Hartree–Fock, MP2 and CCSD(T), 2 runs (1 atoms): 30 to 421 s each on 16 vCPUs (AMD EPYC).", "all-electron runs of the pair at each distance in PySCF: a search of its configurations in r²SCAN, and then LDA, PBE0, ωB97M-V, Hartree–Fock, MP2 and CCSD(T) (2 atoms): 5,019 s on 32 vCPUs (Intel Xeon).", "a search of the pair's configurations, in all-electron Hartree–Fock in PySCF (2 atoms): 993 s on 32 vCPUs (AMD EPYC).", "all-electron runs of a free atom in PySCF, from each high-spin filling of its s and d orbitals: r²SCAN, LDA, PBE0, ωB97M-V, Hartree–Fock, MP2 and CCSD(T) (1 atoms): 360 s on 16 vCPUs (AMD EPYC).", "all-electron r²SCAN single points without spin in PySCF, of the pair and its atoms (2 atoms): 236 s on 16 vCPUs (AMD EPYC)."]}